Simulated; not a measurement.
{"formula": "YScSi2O7", "space_group": "C2", "property": "orbital make-up of the electronic states", "method": {"name": "r²SCAN, with Löwdin's projections of the states", "program": "our DFT code", "known_error": "In our tests on 61 crystals, our DFT code and VASP agreed within 0.05 eV on a centre and 1 point on a share nine times in ten, but another choice of orbitals often changes a share by 10 to 60% of itself, and typically moves a centre by 0.1 eV, or by 0.3 for an early metal's d and 0.7 for a metal's p."}, "notes": ["Our DFT code projects the states on free atoms' orbitals, made orthogonal by Löwdin's method, and our own script averages over energy, so counts and shares are approximate.", "A shell's centre is the mean energy of the middle 80% of its filled states, over all its element's atoms, and its marks are the means around their 10% and 90% points. Its count includes its share of the bonds, so a formally empty shell has one too.", "What a shell has below the lowest energy that is counted, as in the 2s bands of N, O and F, is left out, so its count can be short.", "Energies are from the valence-band top, and states are counted down to −12 eV. A shell may have gaps between its marks, so its centre is a mean and needn't be a level. Weight in a distant band can pull a mark far out, and the centre too.", "The shares of the highest filled and the lowest empty state are means over any states that are degenerate with them. Those within 0.3 eV can differ, since a flatter band nearby can outweigh that state.", "The rest of the states lies in shells that aren't named, such as most elements' outer s, or in no orbital, as between the atoms. Most metals' empty p shells aren't projected on, so their neighbours' counts and shares take in part of that weight.", "The d shells of Y and Sc are wide enough to take in part of the neighbours' states, so their weight in the filled states can be too high.", "The remaining notes are on the crystal's structure and ground state.", "The gap in r²SCAN is typically 20 to 30% too narrow, by our tests."], "values": {"filled_shells": {"Y 4d": {"electrons_per_atom": 1.1, "centre_eV": -2.74, "lower_mark_eV": -4.9, "upper_mark_eV": -0.8}, "Sc 3d": {"electrons_per_atom": 1.1, "centre_eV": -2.7, "lower_mark_eV": -4.8, "upper_mark_eV": -0.8}, "Si 3p": {"electrons_per_atom": 0.9, "centre_eV": -3.97, "lower_mark_eV": -5.9, "upper_mark_eV": -2.2}, "O 2p": {"electrons_per_atom": 5.1, "centre_eV": -2.28, "lower_mark_eV": -5.0, "upper_mark_eV": -0.4}}, "shares_within_0.3_eV_of_the_valence_band_top_percent": {"O 2p": 96, "Y 4d": 1, "Sc 3d": 1, "the rest": 1}, "shares_within_0.3_eV_of_the_conduction_band_bottom_percent": {"Sc 3d": 76, "Y 4d": 14, "O 2p": 5, "Si 3p": 1, "the rest": 4}, "shares_of_the_highest_filled_state_percent": {"O 2p": 98, "Y 4d": 1, "the rest": 1}, "shares_of_the_lowest_empty_state_percent": {"Sc 3d": 69, "Y 4d": 23, "O 2p": 4, "the rest": 3}}, "structure": {"cell": {"a": 6.716, "b": 8.68, "c": 4.683, "beta": 101.65}, "sites": [["Y", "2a", 0, 0, 0], ["Sc", "2a", 0, 0.3885, 0], ["Si", "4c", 0.2197, 0.7048, 0.4138], ["O", "2b", 0, 0.7426, 0.5], ["O", "4c", 0.1169, 0.2, 0.2804], ["O", "4c", 0.2144, 0.546, 0.2268], ["O", "4c", 0.2437, 0.3515, 0.7873]], "relaxed_in": "r²SCAN", "starting_structure": "a calculated one from the Materials Project"}, "ground_state": {"method": "r²SCAN", "program": "our DFT code", "energy_above_hull_meV_per_atom": 0, "magnetic_order": "none"}, "run_times": {"this_property": ["Our DFT code, r²SCAN single point with density of states (11 atoms, 150 k-points, 1,452-point k-mesh for the density of states): 20 s on 16 vCPUs (AMD EPYC)."]}}